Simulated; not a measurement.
{"formula": "Cr3AsN", "space_group": "I4/mcm", "property": "plasma frequency and Fermi velocity", "method": {"name": "r²SCAN", "program": "The DFT code and BoltzTraP2 26.3.1", "known_error": "In our tests on 28 metals, its plasma frequencies missed the measured ones by 13% in the median and were mostly too high, most of all in the magnets Fe and FeSn, at 1.7 and 2.6 times the measured."}, "notes": ["BoltzTraP2 interpolated the bands from 163 irreducible k-points. The sums over the Fermi surface are at 300 K, without spin–orbit coupling. The plasma frequency is Drude's, unscreened. All electrons are taken to have one mean free path λ, which isn't calculated. Correlations that make electrons heavier are left out.", "These are the figures of the magnetic order that is given, and can change much with that order.", "The remaining notes are on the crystal's structure and ground state.", "A real form can lie above another if it is made at high pressure or temperature. DFT can also misrank two forms, as r²SCAN puts rutile above anatase, and hcp Co above bcc.", "r²SCAN can give a metal moments that are too large, or that the real one lacks, and can choose the wrong order.", "r²SCAN's large moments on Cr made several metals' volumes over 5% too large in our tests.", "r²SCAN puts the magnetic metals Cr, Fe and Co too low in energy beside many of their compounds, so this crystal's energy above the hull may be too high."], "caution": "The crystal's structure or ground state is in some doubt; see the notes after the results.", "structure": {"cell": {"a": 5.357, "c": 8.293}, "sites": [["Cr", "4a", 0, 0, 0.25], ["Cr", "8h", 0.1737, 0.6737, 0], ["As", "4b", 0, 0.5, 0.25], ["N", "4c", 0, 0, 0]], "relaxed_in": "r²SCAN", "starting_structure": "a measured one from the Crystallography Open Database"}, "values": {"plasma_frequency_eV": 3.76, "rms_fermi_velocity_1e5_m_per_s": 3.53, "resistivity_times_mean_free_path_1e-16_ohm_m2": 13.1, "lowest_plasma_frequency_eV": 3.6, "highest_plasma_frequency_eV": 4.07, "resistivity_times_mean_free_path_along_best_axis_1e-16_ohm_m2": 12.8, "resistivity_times_mean_free_path_along_worst_axis_1e-16_ohm_m2": 13.8, "spin_polarisation_of_current_percent": 3}, "ground_state": {"method": "r²SCAN", "program": "dft", "energy_above_hull_meV_per_atom": 137, "magnetic_order": "ferrimagnetic", "kind_of_order_is_decided_in_this_method": false}, "notes_on_the_results": {"notes": ["The plasma frequency is 3.60 eV in the ab plane and 4.07 along c, with a root mean square of 3.76.", "The resistivity times λ is 12.8 × 10⁻¹⁶ Ω m² in the ab plane and 13.8 along c, with a harmonic mean of 13.1.", "The mean plasma frequency is 2.69 eV for the majority spin and 2.63 eV for the minority spin, which add in squares. In these sums the two spins have 0.22 and 0.29 states per eV and atom, with root-mean-square velocities of 3.85 and 3.27 × 10⁵ m/s. With one relaxation time, the current's spin polarisation is 3%, in favour of the majority spin.", "The remaining notes are on the crystal's structure and ground state.", "Another structure of this formula, one built by analogy in space group Cmcm, lies 26 meV per atom below the crystal.", "The magnetic order is undecided, since the lowest states are too close to rank with confidence."]}, "run_times": {"this_property": ["r²SCAN single point with band energies, 3 runs (10 atoms, 9×9×9 k-mesh, spin-polarised): from 10 s (bands at 66 k-points) to 19 s (bands at 320 k-points) on 16 vCPUs (AMD EPYC), summing to 47 s.", "BoltzTraP2, band interpolation and Boltzmann transport, 2 runs (10 atoms, 12 bands): 7 s (66 irreducible k-points) and 8 s (163 irreducible k-points) on 4 vCPUs (AMD EPYC).", "Together these used 14 vCPU-minutes."]}}